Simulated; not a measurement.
{"formula": "DyTm2N3", "space_group": "P-3m1", "property": "band gap", "method": {"name": "HSE06, without phonons or spin–orbit coupling", "program": "our DFT code", "known_error": "In our tests on six semiconductors with 4f electrons in the core, HSE06's gap was narrower than the measured one, mostly an edge of absorption, by 0.35 eV on average and by up to 0.6."}, "notes": ["Real 4f levels can lie within the gap, and absorb light below it.", "The remaining notes are on the crystal's structure and ground state.", "Dy and Tm are calculated as trivalent, with their 4f electrons held in the core, so those moments and levels are left out. Their PAW files are pslibrary's, regenerated with an added f projector that was set by agreement with VASP.", "Tm's empty 4f level may really lie below the conduction band, and narrow the gap."], "structure": {"cell": {"a": 3.407, "c": 8.346}, "sites": [["Dy", "1a", 0, 0, 0], ["Tm", "2d", "1/3", "2/3", 0.3352], ["N", "1b", 0, 0, 0.5], ["N", "2d", "1/3", "2/3", 0.8294]], "relaxed_in": "r²SCAN", "starting_structure": "a calculated one from the Open Quantum Materials Database"}, "values": {"band_gap_eV": 0.94, "gap_type": "indirect", "valence_top_at": "Γ", "conduction_bottom_at": "M", "least_direct_gap_eV": 1.45, "least_direct_gap_at": "M"}, "ground_state": {"method": "r²SCAN", "program": "our DFT code", "energy_above_hull_meV_per_atom": 6, "band_gap_eV": 0.45, "magnetic_order_without_4f_moments": "none"}, "run_times": {"this_property": ["Our DFT code, HSE06 single point with band energies (6 atoms, 243 k-points, bands at 3 k-points): 64 s on 16 vCPUs (Intel Xeon)."]}}